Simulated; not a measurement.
{"material": "amorphous SiO₂/largely crystalline HfO₂ with an oxide layer of 50% Al and 50% Tm", "family": "dipole layers between amorphous silica and largely crystalline hafnia", "design": {"dopant": "Tm", "codopant": "Al", "share": 50}, "added_cations_1e14_per_cm2": {"Al": 3.63, "Tm": 3.63}, "method": "Learned potentials made this structure. NEP89 quenched the two films, and PET-MAD relaxed them, and then, with every mass set to 25 u, melted the middle of the stack at 5000 K, held it at 3200 K for 4.5 ps, cooled it to 1400 K in 9 ps and then to 100 K, and relaxed it. r²SCAN in our DFT code at 500 eV (PAW, Γ point, dipole correction) then relaxed it for up to 12 steps, towards 0.12 eV/Å. Atoms tagged 0 stayed where the potentials put them, and those tagged 2 moved as one body. The undoped stacks' and crystalline oxides' values were calculated beforehand in our DFT code, with the same PAW files. A threshold shift is the vacuum step of a blank, which is the same stack with a layer of HfO₂, less this stack's. The learned potential is poor for open 4f shells, so it melted Lu in place of Tm, and only the DFT relaxation tells the two apart. There Tm is trivalent, with its 4f electrons held in the core, so their levels are left out of the gap.", "check_against_measurements": "This method missed its check: for six elements, differences between mean shifts were 0.32 V off, where 0.25 was allowed and predicting no change gives 0.44. That supports a large change's direction, and not its size. The other quantities are unchecked. Measured with Al alone, in other stacks: +40 mV for each 10¹⁴/cm² (Suarez-Segovia et al., IEEE Electron Device Letters), and +0.12 V for 0.56 nm of its oxide (Zheng et al., IEEE Transactions on Electron Devices, 2022). No measured shift was compared for Tm.", "limits": "There is no silicon channel, gate metal or fixed charge, and the layer was put at the interface by hand. The potentials have no explicit long-range electrostatics. PET-MAD's energies favour large dipoles more than r²SCAN's do, so it probably exaggerates differences between layers. The slab's free faces can set its gap. The melt's height is fixed by an assumed volume for each oxide, which the added thickness mostly repeats.", "note": "This is one small glass. Its step scatters from glass to glass by 0.6 to 1.2 V, depending on the layer, so only the mean of many is a prediction. A state's shares are as our DFT code divides it among the atoms, and another division would give other shares.", "caution": "Some of these results are doubtful; see the notes after them.", "zero_of_the_shifts": "The blank only adds HfO₂ to HfO₂, which should shift nothing, yet its vacuum step lies 0.26 ± 0.05 V from that of the stack with no layer, for an unknown cause. So the zero of these shifts is unsure by about that much, and those from the blank were mostly more negative than the measured ones. This layer's mean shift is negative from the blank and positive from the stack with no layer, so the calculation doesn't show which way it moves a threshold.", "threshold_shift_of_all_cells_V": {"mean": -0.088, "standard_error": 0.086, "cells": 127, "mean_from_the_stack_with_no_layer": 0.173}, "r2SCAN": {"vacuum_step_hafnia_less_silica_eV": -2.672, "slab_gap_eV": 3.2, "highest_filled_state_shares": {"Si": 0.03, "O": 0.96, "Hf": 0.0, "Al": 0.0, "Tm": 0.01}, "lowest_empty_state_shares": {"Si": 0.0, "O": 0.4, "Hf": 0.6, "Al": 0.0, "Tm": 0.0}, "threshold_shift_V": 0.831, "largest_force_left_eV_per_angstrom": 0.09, "dopants": {"Al": {"effective_coordination_number": 4.36, "oxygen_bond_angstrom": 1.802, "share_of_its_oxygens_on_Si": 0.53, "share_of_its_oxygens_on_Hf": 0.41}, "Tm": {"effective_coordination_number": 5.14, "oxygen_bond_angstrom": 2.23, "share_of_its_oxygens_on_Si": 0.63, "share_of_its_oxygens_on_Hf": 0.37}}, "Si_O_Si_bridges": 39, "oxygens_on_one_Si": 18, "O_O_bonds": 0}, "structure_from_the_learned_potentials": {"cell_angstrom": [10.5, 10.5, 29.0], "elements": "Si O O O O Si Si O O O Si O Si O O Si Si O Si Si O O O O O O O Si O O Si O O O O O O O Si O Si Si O O Si O Si O O O O Si O O O O Si O O O Si O O Si O O Si O O Si Si Si O O O O Hf O O Hf Hf O O O O O Hf O O O O O Hf O O O Hf O O O O O O Hf O O Hf Hf Hf O O O O O Hf O O Hf Hf Hf O O Hf O O Hf O O O O Hf Hf O O Hf O Hf O Hf Hf O Hf Hf O O O Al Tm O Tm O Tm Al O O O Al Al O O O O O Tm", "tags": "11111010010010001101010101001101001111001001101010010010000111100101101111211121121112111212112221221111212212122111111222222121212211222212222211111111111111111111", "positions_angstrom": [[7.581, 3.101, 14.741], [6.685, 8.267, 12.466], [4.609, 8.967, 15.172], [1.021, 1.996, 13.645], [9.918, 5.888, 11.011], [1.683, 9.349, 6.011], [9.247, 6.742, 9.763], [3.358, 4.165, 8.607], [4.925, 0.256, 5.769], [8.474, 7.792, 10.727], [9.61, 0.079, 6.195], [5.833, 0.377, 8.235], [3.126, 1.909, 11.311], [0.012, 7.313, 8.887], [5.95, 8.423, 5.439], [5.747, 9.278, 8.505], [8.079, 2.377, 10.177], [4.261, 4.341, 15.591], [7.364, 8.308, 6.283], [7.202, 0.76, 12.586], [2.105, 6.207, 7.854], [1.656, 2.467, 11.139], [8.967, 1.576, 6.017], [1.953, 9.144, 14.041], [4.511, 8.769, 7.56], [5.568, 9.022, 10.083], [7.072, 8.589, 7.867], [4.584, 9.181, 5.966], [9.42, 2.825, 11.026], [2.074, 8.543, 10.669], [1.116, 0.447, 8.316], [2.027, 3.272, 15.923], [8.209, 4.13, 6.708], [3.106, 8.949, 5.288], [7.244, 5.764, 11.967], [4.464, 5.144, 13.178], [7.691, 1.005, 11.047], [5.712, 0.053, 12.349], [8.014, 2.541, 6.94], [8.266, 6.064, 8.608], [7.859, 7.203, 12.17], [0.682, 6.831, 7.483], [0.907, 7.991, 6.404], [2.803, 0.332, 11.868], [5.526, 9.057, 11.717], [1.533, 2.036, 8.301], [3.068, 9.547, 15.166], [8.243, 2.182, 8.511], [1.534, 4.971, 10.162], [2.145, 10.183, 7.323], [6.48, 2.259, 6.532], [1.524, 9.949, 11.162], [10.131, 0.107, 7.753], [10.202, 5.732, 6.827], [8.241, 10.486, 13.519], [7.892, 6.78, 6.114], [8.597, 5.654, 7.058], [3.987, 2.076, 7.341], [8.492, 9.428, 5.876], [6.829, 3.356, 10.358], [5.503, 8.078, 16.165], [3.608, 6.488, 10.088], [6.929, 2.252, 13.415], [5.31, 1.259, 6.973], [0.48, 10.253, 5.317], [3.748, 1.838, 9.836], [3.064, 2.584, 8.539], [0.974, 0.098, 9.847], [4.175, 8.22, 12.112], [2.675, 5.5, 9.174], [3.037, 7.417, 11.315], [0.885, 5.49, 11.546], [2.227, 3.016, 18.761], [7.291, 2.522, 19.278], [1.86, 9.238, 21.898], [9.194, 8.163, 18.515], [7.436, 9.348, 18.392], [0.031, 2.724, 19.907], [8.858, 9.238, 21.897], [1.683, 1.359, 19.669], [1.979, 6.572, 19.587], [3.61, 8.912, 23.711], [0.117, 0.274, 15.76], [1.894, 5.321, 17.988], [0.062, 0.122, 20.111], [1.856, 1.265, 21.697], [0.25, 2.286, 15.732], [0.051, 5.476, 19.807], [3.611, 5.361, 20.093], [5.359, 3.986, 21.897], [4.747, 7.814, 17.58], [8.86, 3.99, 21.9], [5.221, 6.562, 19.486], [2.462, 9.002, 16.562], [3.609, 1.219, 23.651], [0.108, 6.471, 23.662], [3.611, 10.35, 22.18], [8.981, 0.163, 17.991], [7.11, 6.47, 23.656], [1.86, 3.989, 21.895], [6.924, 7.753, 19.519], [7.231, 0.109, 20.051], [5.423, 10.247, 18.233], [5.489, 1.278, 19.506], [0.112, 3.66, 23.71], [3.664, 7.894, 19.819], [5.359, 7.765, 23.287], [0.108, 10.352, 22.181], [6.771, 3.969, 17.972], [7.108, 3.66, 23.712], [10.172, 3.156, 17.433], [0.108, 8.913, 23.71], [8.857, 1.266, 21.7], [4.907, 2.734, 18.266], [3.366, 9.307, 18.39], [5.177, 5.226, 17.938], [9.903, 8.204, 15.954], [9.016, 1.444, 19.603], [8.626, 6.454, 19.407], [8.858, 7.766, 23.287], [8.86, 6.517, 21.703], [3.611, 6.469, 23.659], [5.359, 2.514, 23.286], [5.357, 1.265, 21.7], [0.109, 1.219, 23.653], [3.421, 4.005, 17.4], [7.107, 8.911, 23.711], [3.585, 0.359, 19.978], [5.357, 6.513, 21.703], [3.099, 0.64, 14.825], [8.859, 2.514, 23.286], [1.858, 7.767, 23.291], [1.956, 6.558, 12.189], [7.012, 5.228, 19.961], [0.11, 5.104, 22.188], [5.36, 9.236, 21.895], [3.61, 5.103, 22.186], [7.11, 1.218, 23.657], [0.199, 9.391, 17.404], [7.11, 5.102, 22.185], [1.858, 6.517, 21.706], [1.859, 2.514, 23.283], [7.11, 10.352, 22.183], [3.609, 3.66, 23.71], [8.157, 5.59, 17.587], [4.004, 2.673, 12.41], [5.363, 5.302, 14.646], [6.083, 4.074, 12.108], [1.778, 0.239, 18.075], [2.874, 3.773, 13.9], [6.982, 4.581, 14.358], [9.873, 9.319, 14.056], [0.636, 3.975, 18.679], [0.486, 10.165, 12.366], [7.082, 2.936, 16.286], [7.037, 8.611, 16.497], [0.269, 2.766, 12.121], [1.881, 0.415, 13.531], [5.99, 6.741, 15.386], [8.801, 7.399, 13.545], [1.436, 8.25, 18.698], [0.81, 4.39, 12.731], [9.185, 2.992, 14.677], [8.267, 6.876, 15.66]]}, "structure_after_r2SCAN": {"cell_angstrom": [10.5, 10.5, 29.0], "elements": "Si O O O O Si Si O O O Si O Si O O Si Si O Si Si O O O O O O O Si O O Si O O O O O O O Si O Si Si O O Si O Si O O O O Si O O O O Si O O O Si O O Si O O Si O O Si Si Si O O O O Hf O O Hf Hf O O O O O Hf O O O O O Hf O O O Hf O O O O O O Hf O O Hf Hf Hf O O O O O Hf O O Hf Hf Hf O O Hf O O Hf O O O O Hf Hf O O Hf O Hf O Hf Hf O Hf Hf O O O Al Tm O Tm O Tm Al O O O Al Al O O O O O Tm", "tags": "11111010010010001101010101001101001111001001101010010010000111100101101111211121121112111212112221221111212212122111111222222121212211222212222211111111111111111111", "positions_angstrom": [[7.261, 2.993, 14.603], [6.495, 8.124, 12.406], [4.193, 8.779, 15.001], [0.675, 1.862, 13.548], [9.842, 5.865, 10.969], [1.683, 9.349, 6.011], [9.221, 6.757, 9.736], [3.358, 4.165, 8.607], [4.925, 0.256, 5.769], [8.381, 7.762, 10.699], [9.61, 0.079, 6.195], [5.833, 0.377, 8.235], [3.006, 1.768, 11.312], [0.012, 7.313, 8.887], [5.95, 8.423, 5.439], [5.747, 9.278, 8.505], [7.94, 2.284, 10.128], [3.881, 4.137, 15.445], [7.364, 8.308, 6.283], [7.04, 0.668, 12.476], [2.105, 6.207, 7.854], [1.584, 2.459, 11.196], [8.967, 1.576, 6.017], [1.564, 8.974, 13.89], [4.511, 8.769, 7.56], [5.48, 8.951, 10.054], [7.072, 8.589, 7.867], [4.584, 9.181, 5.966], [9.242, 2.789, 10.986], [1.902, 8.421, 10.64], [1.116, 0.447, 8.316], [1.601, 3.114, 15.779], [8.209, 4.13, 6.708], [3.106, 8.949, 5.288], [7.035, 5.649, 11.747], [4.135, 5.012, 13.035], [7.599, 0.88, 10.963], [5.555, -0.027, 12.269], [8.014, 2.541, 6.94], [8.266, 6.064, 8.608], [7.655, 7.068, 12.034], [0.682, 6.831, 7.483], [0.907, 7.991, 6.404], [2.592, 0.216, 11.872], [5.372, 8.977, 11.672], [1.533, 2.036, 8.301], [2.653, 9.338, 15.039], [8.243, 2.182, 8.511], [1.496, 4.958, 10.134], [2.145, 10.183, 7.323], [6.48, 2.259, 6.532], [1.354, 9.826, 11.119], [10.131, 0.107, 7.753], [10.202, 5.732, 6.827], [8.028, 10.378, 13.44], [7.892, 6.78, 6.114], [8.597, 5.654, 7.058], [3.987, 2.076, 7.341], [8.492, 9.428, 5.876], [6.621, 3.168, 10.277], [5.088, 7.898, 15.991], [3.578, 6.455, 10.134], [6.718, 2.16, 13.255], [5.31, 1.259, 6.973], [0.48, 10.253, 5.317], [3.664, 1.784, 9.852], [3.064, 2.584, 8.539], [0.956, 0.088, 9.827], [3.997, 8.216, 12.107], [2.675, 5.5, 9.174], [2.904, 7.349, 11.33], [0.789, 5.435, 11.504], [1.739, 2.833, 18.603], [6.765, 2.322, 19.061], [1.314, 9.025, 21.65], [8.685, 7.965, 18.35], [6.941, 9.143, 18.192], [-0.468, 2.525, 19.765], [8.312, 9.025, 21.649], [1.169, 1.149, 19.427], [1.448, 6.369, 19.352], [3.064, 8.699, 23.463], [-0.288, 0.065, 15.576], [1.333, 5.115, 17.771], [-0.47, -0.087, 19.848], [1.31, 1.052, 21.449], [-0.135, 2.076, 15.58], [-0.475, 5.253, 19.606], [3.08, 5.147, 19.843], [4.813, 3.774, 21.649], [4.329, 7.63, 17.407], [8.314, 3.777, 21.652], [4.71, 6.373, 19.258], [2.036, 8.715, 16.391], [3.063, 1.006, 23.403], [-0.438, 6.258, 23.414], [3.065, 10.138, 21.932], [8.455, -0.036, 17.763], [6.563, 6.257, 23.408], [1.314, 3.777, 21.647], [6.42, 7.542, 19.324], [6.704, -0.082, 19.82], [4.91, 10.065, 18.003], [4.97, 1.078, 19.264], [-0.434, 3.447, 23.462], [3.136, 7.674, 19.599], [4.813, 7.553, 23.039], [-0.438, 10.14, 21.933], [6.254, 3.776, 17.768], [6.562, 3.447, 23.464], [9.697, 2.823, 17.317], [-0.438, 8.701, 23.462], [8.311, 1.053, 21.452], [4.404, 2.542, 18.038], [2.879, 9.097, 18.188], [4.68, 5.048, 17.733], [9.489, 7.986, 15.818], [8.51, 1.28, 19.345], [8.103, 6.25, 19.192], [8.312, 7.553, 23.04], [8.314, 6.304, 21.455], [3.064, 6.257, 23.411], [4.812, 2.302, 23.038], [4.811, 1.052, 21.452], [-0.437, 1.007, 23.405], [2.924, 3.824, 17.222], [6.561, 8.698, 23.463], [3.063, 0.15, 19.756], [4.811, 6.3, 21.455], [2.669, 0.447, 14.81], [8.313, 2.302, 23.038], [1.312, 7.554, 23.043], [1.836, 6.481, 12.204], [6.483, 5.014, 19.736], [-0.437, 4.892, 21.94], [4.814, 9.024, 21.647], [3.064, 4.891, 21.938], [6.564, 1.006, 23.41], [-0.315, 9.206, 17.252], [6.564, 4.889, 21.937], [1.312, 6.304, 21.458], [1.313, 2.302, 23.035], [6.564, 10.14, 21.936], [3.063, 3.448, 23.463], [7.677, 5.366, 17.396], [3.889, 2.469, 12.442], [4.982, 5.111, 14.521], [5.816, 3.986, 11.954], [1.297, 0.044, 17.83], [2.566, 3.594, 13.743], [6.648, 4.481, 14.237], [9.609, 9.101, 13.899], [0.136, 3.758, 18.506], [0.218, 10.071, 12.226], [6.671, 2.751, 16.099], [6.611, 8.446, 16.299], [0.089, 2.706, 12.028], [1.529, 0.289, 13.45], [5.578, 6.547, 15.259], [8.555, 7.168, 13.433], [0.92, 8.073, 18.524], [0.616, 4.321, 12.666], [8.865, 2.96, 14.592], [7.859, 6.646, 15.457]]}, "notes_on_the_results": {"known_limit": "Where our DFT code holds a lanthanide's 4f shell in the core, it uses pslibrary's PAW files with an added f projector. That projector was set by agreement with VASP, so a repeat in VASP isn't wholly independent. "}, "run_times": ["melt and quench of 2 cells with the learned potential PET-MAD, 64 runs (164 atoms): 3,037 to 5,929 s each on 4 vCPUs (AMD EPYC, Intel Xeon).", "r²SCAN relaxation in our DFT code, 127 runs (164 atoms): 94 to 840 s each on 16 vCPUs (AMD EPYC, Intel Xeon).", "HSE06 single point in our DFT code, 4 runs (164 atoms): 530 to 1,198 s each on 16 vCPUs (AMD EPYC, Intel Xeon)."]}